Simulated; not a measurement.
{"material": "amorphous Nb₀.₈Ta₀.₂O₂.₁₄N₀.₂₄ on Si", "family": "amorphous insulators on silicon, germanium and other cubic channels", "design": {"channel": "Si", "host": "Nb", "guest": "Ta", "share": 0.2, "nitrogen": 0.1}, "what": "one cell of amorphous Nb₀.₈Ta₀.₂O₂.₁₄N₀.₂₄", "formula": "Nb24Ta6N8O63", "method": "Quenched from the melt with the learned potential PET-MAD, which also gave the vibrations, and relaxed with its cell in r²SCAN (our DFT code). The gap with vibrations is from one snapshot, so its difference from the gap at rest is noisy. A gap is at Γ. It passes over one filled level for every 20 anions, and up to as many empty ones that are spread over fewer than ten atoms. The optical permittivity is from r²SCAN in VASP.", "check_against_measurements": {"summary": "This method failed its check, against internal photoemission from one group on 12 channels and photoemission from seven groups on silicon. Between channels, a change in the insulator's conduction edge over the channel's valence edge was 0.68 eV off (root mean square), where 0.5 was allowed and predicting no change gives 0.70. A change of insulator was 0.69 eV off for electrons, against 0.64, and 0.87 for holes, against 0.92. Without silica, both were about twice as far off as predicting no change. Against internal photoemission, the conduction edges of insulators other than silica lay 0.5 eV too low on silicon, on average, and 0.5 eV too high on germanium. Barriers for holes were 0.7 eV too high on average, and Al₂O₃'s and HfO₂'s on silicon 0.9 to 2.3 eV too high. Nine of the alloy channels weren't compared, SiGe among them. The channel's gap, which the barrier for electrons subtracts, is unchecked, as are the density, the permittivity and the bonds.", "properties": {}}, "caveats": ["By our own rule, a cell is partly crystallised if its cations' strongest Bragg peak is over half a perfect crystal's. Glassy ones have 0.15 to 0.4 of it, and some lie between.", "The hybrid's gaps of these glasses can miss those of real films by about 2 eV either way. Silica's is 9.9 eV against a measured 8.9 (Afanas'ev and Stesmans, 2000)."], "quench_ps": 13.8, "partly_crystallised": false, "gap_ev": {"r2scan": 3.081, "hse06": 3.96, "dielectric_dependent_pbe0": 4.752, "dielectric_dependent_pbe0_with_vibrations": 4.364}, "cations": {"Nb": {"anions_around": 5.458, "median_bond_angstrom": 1.962}, "Ta": {"anions_around": 5.5, "median_bond_angstrom": 1.939}}, "largest_force_left_ev_angstrom": 0.044, "structure_from_learned_potential": {"lattice_angstrom": [[12.089, 0.0, 0.0], [0.0, 12.089, 0.0], [0.0, 0.0, 12.089]], "sites_fractional": [["Nb", 0.9622, 0.0523, 0.6129], ["Nb", 0.4458, 0.2022, 0.5473], ["O", 0.7389, 0.1631, 0.3539], ["O", 0.9483, 0.0938, 0.2633], ["Ta", 0.3399, 0.8196, 0.0044], ["O", 0.309, 0.8967, 0.8804], ["O", 0.0097, 0.1984, 0.6346], ["Nb", 0.6716, 0.8591, 0.356], ["O", 0.8699, 0.4444, 0.499], ["O", 0.0983, 0.3728, 0.4975], ["Nb", 0.4645, 0.4567, 0.4112], ["N", 0.7515, 0.2029, 0.1188], ["O", 0.0475, 0.9073, 0.9495], ["O", 0.9089, 0.6273, 0.7768], ["Ta", 0.7616, 0.1247, 0.9575], ["Nb", 0.6353, 0.3073, 0.1468], ["O", 0.7115, 0.2616, 0.8956], ["O", 0.6679, 0.963, 0.4732], ["O", 0.0448, 0.9344, 0.1582], ["N", 0.3045, 0.4155, 0.3793], ["Nb", 0.3947, 0.9904, 0.7684], ["O", 0.4018, 0.1333, 0.4326], ["O", 0.8759, 0.425, 0.9094], ["O", 0.5875, 0.6398, 0.1241], ["O", 0.7152, 0.4794, 0.7499], ["O", 0.4327, 0.4891, 0.2442], ["O", 0.3449, 0.6715, 0.2231], ["N", 0.5252, 0.9204, 0.758], ["Nb", 0.0873, 0.7884, 0.0897], ["O", 0.8085, 0.0725, 0.6519], ["Ta", 0.7203, 0.426, 0.8975], ["Nb", 0.0638, 0.5845, 0.735], ["N", 0.8981, 0.0316, 0.4665], ["Nb", 0.07, 0.697, 0.3924], ["Ta", 0.6653, 0.8727, 0.8231], ["O", 0.4401, 0.707, 0.9666], ["O", 0.195, 0.5959, 0.391], ["O", 0.3911, 0.5154, 0.538], ["N", 0.7599, 0.6041, 0.9314], ["Ta", 0.4687, 0.0814, 0.0396], ["Nb", 0.782, 0.3479, 0.3839], ["O", 0.7754, 0.8036, 0.7389], ["O", 0.7707, 0.7409, 0.3826], ["O", 0.9693, 0.7115, 0.0247], ["Nb", 0.8309, 0.6059, 0.4431], ["O", 0.6041, 0.1577, 0.5677], ["O", 0.5696, 0.505, 0.9174], ["O", 0.1613, 0.7828, 0.4986], ["O", 0.1461, 0.4611, 0.1998], ["O", 0.5409, 0.5943, 0.3875], ["Nb", 0.1455, 0.8617, 0.6305], ["O", 0.4469, 0.9258, 0.0612], ["Nb", 0.7362, 0.1038, 0.516], ["Nb", 0.2703, 0.5263, 0.269], ["O", 0.8426, 0.0157, 0.075], ["O", 0.6083, 0.6911, 0.7921], ["Nb", 0.4993, 0.6618, 0.2506], ["O", 0.742, 0.5078, 0.3644], ["N", 0.898, 0.3447, 0.2876], ["Nb", 0.2057, 0.0361, 0.1696], ["O", 0.2452, 0.891, 0.1262], ["O", 0.1039, 0.7155, 0.2235], ["O", 0.0211, 0.938, 0.7018], ["O", 0.1202, 0.1144, 0.0633], ["O", 0.0976, 0.9935, 0.5181], ["O", 0.2794, 0.9191, 0.6697], ["O", 0.7377, 0.009, 0.8528], ["Nb", 0.9953, 0.0266, 0.0175], ["O", 0.8256, 0.254, 0.5165], ["Nb", 0.9853, 0.4683, 0.2294], ["O", 0.919, 0.1289, 0.9203], ["O", 0.4105, 0.093, 0.8999], ["O", 0.509, 0.2322, 0.0983], ["O", 0.5236, 0.3382, 0.4871], ["O", 0.6886, 0.4197, 0.0633], ["N", 0.9566, 0.5852, 0.3247], ["O", 0.4032, 0.1126, 0.6717], ["O", 0.3423, 0.0987, 0.1467], ["O", 0.6194, 0.0636, 0.0153], ["O", 0.1189, 0.7332, 0.7176], ["Nb", 0.747, 0.6398, 0.7367], ["Nb", 0.0211, 0.9911, 0.3739], ["Nb", 0.5909, 0.6495, 0.9621], ["O", 0.3165, 0.3058, 0.5921], ["O", 0.2071, 0.7279, 0.0095], ["O", 0.7234, 0.9561, 0.2461], ["O", 0.6366, 0.3451, 0.2959], ["O", 0.9858, 0.4372, 0.6915], ["N", 0.5396, 0.8064, 0.3049], ["O", 0.0776, 0.5539, 0.8786], ["Nb", 0.2536, 0.4315, 0.5387], ["Nb", 0.9706, 0.3453, 0.5757], ["O", 0.7538, 0.629, 0.5828], ["Nb", 0.9122, 0.579, 0.9482], ["O", 0.6528, 0.8085, 0.9612], ["Ta", 0.801, 0.0914, 0.2227], ["O", 0.9768, 0.6568, 0.5154], ["O", 0.928, 0.5099, 0.0966], ["O", 0.9983, 0.8416, 0.3623], ["O", 0.1636, 0.0526, 0.3153], ["O", 0.1835, 0.5218, 0.6497]]}, "structure_after_r2scan": {"lattice_angstrom": [[11.705, -0.152, 0.12], [-0.152, 11.965, -0.131], [0.12, -0.131, 12.363]], "sites_fractional": [["Nb", 0.9699, 0.051, 0.5941], ["Nb", 0.4432, 0.2118, 0.5537], ["O", 0.7162, 0.1651, 0.3606], ["O", 0.9594, 0.1091, 0.2393], ["Ta", 0.3335, 0.8183, 0.9885], ["O", 0.303, 0.8889, 0.8644], ["O", 0.0112, 0.198, 0.624], ["Nb", 0.6648, 0.8549, 0.3529], ["O", 0.8687, 0.4399, 0.4889], ["O", 0.0983, 0.3745, 0.492], ["Nb", 0.484, 0.447, 0.3868], ["N", 0.7305, 0.1935, 0.1289], ["O", 0.0505, 0.9271, 0.9933], ["O", 0.9084, 0.6343, 0.7781], ["Ta", 0.7833, 0.1319, 0.9709], ["Nb", 0.6248, 0.3132, 0.1419], ["O", 0.7268, 0.2615, 0.9041], ["O", 0.6524, 0.9577, 0.4706], ["O", 0.0494, 0.933, 0.1951], ["N", 0.3185, 0.4016, 0.3725], ["Nb", 0.3966, 0.9975, 0.7672], ["O", 0.3997, 0.1323, 0.4455], ["O", 0.887, 0.432, 0.9116], ["O", 0.5811, 0.6406, 0.112], ["O", 0.7234, 0.4697, 0.7543], ["O", 0.4353, 0.4809, 0.2266], ["O", 0.3272, 0.6561, 0.217], ["N", 0.5399, 0.944, 0.7675], ["Nb", 0.0846, 0.7902, 0.1041], ["O", 0.8101, 0.0484, 0.6375], ["Ta", 0.7233, 0.4253, 0.8997], ["Nb", 0.0646, 0.5894, 0.7283], ["N", 0.9023, 0.0442, 0.4432], ["Nb", 0.0679, 0.6909, 0.3948], ["Ta", 0.6789, 0.903, 0.8395], ["O", 0.4286, 0.6988, 0.9588], ["O", 0.194, 0.5794, 0.3912], ["O", 0.4095, 0.5143, 0.5234], ["N", 0.7569, 0.6073, 0.9296], ["Ta", 0.4752, 0.0821, 0.0257], ["Nb", 0.7589, 0.3402, 0.3933], ["O", 0.7573, 0.8046, 0.7506], ["O", 0.7516, 0.7294, 0.3848], ["O", 0.9619, 0.7185, 0.0337], ["Nb", 0.8177, 0.5986, 0.446], ["O", 0.6041, 0.1589, 0.5806], ["O", 0.5672, 0.4875, 0.9246], ["O", 0.1702, 0.7763, 0.4893], ["O", 0.1314, 0.4429, 0.2084], ["O", 0.5262, 0.6026, 0.369], ["Nb", 0.1543, 0.8651, 0.6174], ["O", 0.4466, 0.9241, 0.039], ["Nb", 0.7279, 0.0963, 0.5176], ["Nb", 0.267, 0.5083, 0.2684], ["O", 0.839, 0.0192, 0.0875], ["O", 0.5911, 0.6569, 0.7893], ["Nb", 0.4878, 0.6623, 0.2348], ["O", 0.6995, 0.4942, 0.4049], ["N", 0.8631, 0.3444, 0.2813], ["Nb", 0.2404, 0.0339, 0.1896], ["O", 0.2492, 0.8884, 0.1245], ["O", 0.0979, 0.7092, 0.2292], ["O", 0.0316, 0.9478, 0.6906], ["O", 0.1549, 0.119, 0.0998], ["O", 0.099, 0.9822, 0.5051], ["O", 0.2945, 0.9188, 0.6554], ["O", 0.7942, 0.0193, 0.8614], ["Nb", 0.0045, 0.0476, 0.0683], ["O", 0.818, 0.25, 0.5172], ["Nb", 0.9678, 0.4659, 0.2248], ["O", 0.9463, 0.1604, 0.9754], ["O", 0.393, 0.0957, 0.9028], ["O", 0.5071, 0.243, 0.0643], ["O", 0.5343, 0.3373, 0.4858], ["O", 0.701, 0.4205, 0.0681], ["N", 0.9382, 0.5818, 0.3245], ["O", 0.4021, 0.1238, 0.6808], ["O", 0.3862, 0.0902, 0.1673], ["O", 0.6256, 0.0538, 0.9815], ["O", 0.1178, 0.7397, 0.7036], ["Nb", 0.7392, 0.6353, 0.7397], ["Nb", 0.0256, 0.9851, 0.3582], ["Nb", 0.5846, 0.6421, 0.9522], ["O", 0.3147, 0.3163, 0.5908], ["O", 0.1952, 0.7271, 0.0115], ["O", 0.741, 0.9544, 0.2585], ["O", 0.605, 0.3489, 0.2913], ["O", 0.9832, 0.4431, 0.6837], ["N", 0.5321, 0.8108, 0.2863], ["O", 0.0827, 0.567, 0.8707], ["Nb", 0.2671, 0.4448, 0.5302], ["Nb", 0.969, 0.3466, 0.5688], ["O", 0.7539, 0.6307, 0.5893], ["Nb", 0.918, 0.5867, 0.9444], ["O", 0.6434, 0.8086, 0.9503], ["Ta", 0.7991, 0.1017, 0.2362], ["O", 0.9718, 0.6493, 0.5141], ["O", 0.9289, 0.516, 0.0945], ["O", 0.9931, 0.8328, 0.3755], ["O", 0.1808, 0.0531, 0.3277], ["O", 0.1874, 0.5318, 0.6398]]}, "run_times": ["r²SCAN and HSE06 on the channel's crystal in our DFT code (8 atoms): 26 s on 16 vCPUs (Intel Xeon).", "melt, quench and vibrations of the glass with PET-MAD, 6 runs (101 atoms): 965 to 2,262 s each on 4 vCPUs (AMD EPYC, Intel Xeon).", "r²SCAN relaxation of the glass in our DFT code, 6 runs (101 atoms): 347 to 803 s each on 16 vCPUs (AMD EPYC, Intel Xeon).", "levels of the glass in our DFT code, once with HSE06 and twice with dielectric-dependent PBE0, 6 runs (101 atoms): 312 to 714 s each on 16 vCPUs (AMD EPYC, Intel Xeon).", "melt and quench of the insulator on the channel with PET-MAD, 10 runs (218 atoms): 472 to 1,158 s each on 16 vCPUs (AMD EPYC, Intel Xeon).", "r²SCAN relaxation of the stack in our DFT code, 10 runs (218 atoms): 178 to 556 s each on 16 vCPUs (AMD EPYC, Intel Xeon)."]}